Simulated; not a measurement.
{"material": "amorphous SiO₂/largely crystalline HfO₂ with an oxide layer of 50% Mg and 50% Po, at 10.9×10¹⁴ cations/cm²", "family": "thinner and thicker dipole layers between amorphous silica and largely crystalline hafnia", "design": {"dopant": "Mg", "codopant": "Po", "share": 50, "cations": 12}, "added_cations_1e14_per_cm2": {"Mg": 5.44, "Po": 5.44}, "method": "Learned potentials made this structure. NEP89 quenched the two films, and PET-MAD relaxed them, and then, with every mass set to 25 u, melted the middle of the stack at 5000 K, held it at 3200 K for 4.5 ps, cooled it to 1400 K in 9 ps and then to 100 K, and relaxed it. r²SCAN at 500 eV (PAW, Γ point, dipole correction) then relaxed it for up to 12 steps, towards 0.12 eV/Å. Atoms tagged 0 stayed where the potentials put them, and those tagged 2 moved as one body. The undoped stacks' and crystalline oxides' values were calculated beforehand in the DFT code, with the same PAW files. A threshold shift is the vacuum step of a blank, which is the same stack with a layer of HfO₂, less this stack's. The blank's layer has as many cations as this one. What HSE06 adds to the blank is taken from a blank with eight. No cell was tested for whether bonds still join the silica to the hafnia.", "check_against_measurements": "At this dose the method failed its check. With La, Al and Y, mean shifts from the blank were 0.37 V off, where predicting no shift gives 0.29, though the three came out in the measured order. From the stack with no layer, which wasn't the check's zero, they were 0.20 V off. The measured values were interpolated or scaled from other doses, and the other elements and quantities are unchecked at this one. Measured with Mg alone, in other stacks: −0.2 V (Ritzenthaler et al., ICICDT 2015) and −0.5 V (Sato et al., VLSI Symposium 2008), both at unknown doses. No measured shift was compared for Po.", "limits": "There is no silicon channel, gate metal or fixed charge, and the layer was put at the interface by hand. The potentials have no explicit long-range electrostatics. PET-MAD's energies favour large dipoles more than r²SCAN's do, so it probably exaggerates differences between layers. The slab's free faces can set its gap. The melt's height is fixed by an assumed volume for each oxide, which the added thickness mostly repeats.", "note": "This is one small glass. Its step scatters from glass to glass by 0.6 to 1.2 V, depending on the layer, so only the mean of many is a prediction. A state's shares are as the DFT code divides it among the atoms, and another division would give other shares.", "zero_of_the_shifts": "The blank only adds HfO₂ to HfO₂, which should shift nothing, yet its vacuum step lies 0.41 ± 0.05 V from that of the stack with no layer, for an unknown cause. So the zero of these shifts is unsure by about that much, and those from the blank were mostly more negative than the measured ones.", "threshold_shift_of_all_cells_V": {"mean": -0.661, "standard_error": 0.072, "cells": 127, "mean_from_the_stack_with_no_layer": -0.252}, "r2SCAN": {"vacuum_step_hafnia_less_silica_eV": -0.93, "slab_gap_eV": 2.922, "highest_filled_state_shares": {"O": 0.94, "Si": 0.0, "Hf": 0.04, "Po": 0.01, "Mg": 0.01}, "lowest_empty_state_shares": {"O": 0.5, "Si": 0.01, "Hf": 0.05, "Po": 0.4, "Mg": 0.04}, "threshold_shift_V": -0.355, "largest_force_left_eV_per_angstrom": 0.074, "dopants": {"Mg": {"effective_coordination_number": 4.66, "oxygen_bond_angstrom": 2.051, "share_of_its_oxygens_on_Si": 0.22, "share_of_its_oxygens_on_Hf": 0.61}, "Po": {"effective_coordination_number": 3.91, "oxygen_bond_angstrom": 2.1, "share_of_its_oxygens_on_Si": 0.41, "share_of_its_oxygens_on_Hf": 0.41}}, "Si_O_Si_bridges": 43, "oxygens_on_one_Si": 11, "O_O_bonds": 0}, "structure_from_the_learned_potentials": {"cell_angstrom": [10.5, 10.5, 30.0], "elements": "O O Si Si Si Si O Si O O O Si O O O O O O O O Si Si Si Si O O O O O O O Si O O O O O O Si O Si O O O Si Si Si Si O O Si Si Si O O O Si O O O O O O Si Si Si O O O O O O Hf O O O Hf O Hf O O Hf Hf O Hf O O O O Hf O Hf Hf O O O O O O O O O O O O O O O O Hf O O Hf Hf O Hf O O O O Hf Hf Hf O Hf Hf Hf Hf O O O O O O Hf O O O O Hf Hf O O Hf Po O O O Mg O Po Mg O O O O Mg Mg Po Po O O O Po Po O O O Mg Mg O O O O", "tags": "010000111110011101010010010000100010011011011011111011111011000100110000112111222221222122211122112221212111111212222112121212211211222112112121111111111111111111111111111111", "positions_angstrom": [[1.488, 1.186, 6.98], [3.653, 1.071, 10.361], [5.208, 3.607, 6.325], [2.001, 6.512, 8.546], [0.108, 1.765, 7.675], [2.524, 10.424, 6.755], [0.13, 3.277, 11.257], [7.812, 9.917, 12.52], [3.022, 2.032, 12.74], [6.677, 8.937, 13.151], [7.653, 9.908, 10.884], [10.142, 4.735, 7.975], [2.964, 9.984, 8.273], [7.533, 0.98, 12.877], [5.27, 9.506, 9.769], [2.15, 10.09, 12.068], [0.076, 7.246, 5.181], [6.379, 5.98, 12.311], [6.92, 10.474, 6.193], [4.687, 7.799, 11.878], [5.449, 0.636, 6.527], [6.545, 5.991, 6.466], [1.457, 6.296, 14.074], [3.738, 6.014, 6.19], [5.057, 3.62, 7.941], [6.556, 3.745, 9.961], [7.717, 6.801, 5.71], [5.443, 2.107, 5.848], [2.614, 6.814, 5.357], [1.752, 9.341, 5.823], [2.162, 7.11, 10.019], [5.653, 4.68, 9.004], [9.348, 0.839, 7.166], [1.266, 7.563, 7.549], [6.796, 7.558, 10.188], [9.539, 5.99, 7.154], [3.376, 6.123, 7.774], [0.38, 8.479, 11.502], [9.74, 4.6, 10.886], [9.103, 8.836, 6.296], [5.053, 8.916, 13.014], [8.534, 1.998, 10.427], [10.342, 3.314, 7.195], [0.887, 9.446, 14.11], [7.163, 4.681, 12.8], [9.23, 7.217, 6.11], [3.31, 0.645, 11.944], [5.654, 6.76, 11.075], [4.893, 5.682, 10.098], [9.252, 4.526, 9.329], [10.119, 1.81, 10.743], [4.172, 0.146, 9.152], [1.172, 7.103, 11.316], [8.56, 4.584, 12.004], [0.084, 5.932, 11.111], [10.439, 0.678, 11.822], [0.526, 9.774, 12.526], [7.96, 9.428, 8.39], [0.29, 1.579, 9.271], [4.666, 10.43, 12.49], [6.523, 4.466, 5.899], [3.907, 4.44, 5.762], [3.986, 0.092, 6.007], [6.891, 9.105, 9.686], [1.427, 7.761, 5.933], [8.323, 10.082, 6.964], [3.589, 0.853, 15.547], [2.046, 6.761, 12.644], [5.176, 6.732, 5.999], [1.083, 5.178, 8.586], [6.45, 5.825, 8.117], [5.37, 0.556, 8.146], [7.487, 2.054, 20.737], [8.155, 6.122, 18.894], [7.611, 4.311, 22.997], [0.449, 8.522, 19.027], [5.97, 9.774, 19.134], [9.318, 5.717, 21.166], [7.612, 8.092, 24.376], [0.617, 6.845, 22.794], [4.112, 4.317, 23.006], [5.862, 5.428, 23.28], [4.11, 8.095, 24.381], [2.556, 8.156, 20.379], [5.862, 0.184, 23.288], [0.612, 4.316, 23.006], [9.362, 1.546, 24.768], [0.84, 2.162, 15.045], [2.361, 1.551, 24.776], [4.112, 2.847, 24.4], [5.862, 1.548, 24.766], [0.68, 7.225, 20.68], [7.659, 7.174, 20.584], [4.157, 3.049, 19.019], [2.362, 9.243, 24.812], [2.362, 3.996, 24.819], [4.021, 5.625, 19.213], [7.55, 4.741, 14.414], [9.358, 3.991, 24.818], [0.615, 9.57, 22.996], [4.104, 1.598, 22.813], [2.136, 7.191, 15.252], [2.36, 6.801, 24.759], [5.723, 0.404, 21.095], [7.61, 1.593, 22.811], [9.339, 2.997, 20.94], [2.347, 3.021, 20.875], [5.972, 5.772, 21.116], [6.164, 0.823, 17.258], [4.273, 1.758, 17.398], [4.044, 0.444, 18.975], [4.1, 6.846, 22.795], [9.383, 9.896, 19.411], [0.614, 8.093, 24.381], [5.864, 9.239, 24.808], [2.362, 0.189, 23.294], [7.612, 9.566, 22.99], [7.776, 8.662, 18.95], [9.374, 8.279, 20.901], [4.11, 9.57, 22.996], [0.297, 2.132, 17.269], [0.612, 2.846, 24.4], [4.093, 1.7, 20.711], [9.363, 6.796, 24.748], [0.623, 1.833, 20.718], [9.362, 5.427, 23.28], [2.361, 5.433, 23.285], [4.176, 6.992, 20.688], [7.665, 0.617, 19.394], [5.865, 3.993, 24.818], [6.28, 3.331, 12.642], [2.318, 0.48, 21.122], [5.86, 6.799, 24.746], [0.614, 1.598, 22.813], [7.612, 2.844, 24.396], [2.36, 5.684, 21.179], [9.572, 0.425, 21.149], [9.36, 9.236, 24.806], [0.106, 4.319, 16.685], [9.313, 4.532, 19.546], [9.363, 0.183, 23.289], [2.332, 2.46, 17.167], [7.61, 6.84, 22.792], [2.379, 4.448, 19.518], [7.797, 0.507, 16.006], [7.496, 3.582, 19.213], [0.456, 3.253, 19.019], [10.332, 6.374, 14.19], [2.634, 9.342, 15.128], [9.891, 7.761, 16.569], [2.857, 2.619, 14.727], [2.225, 9.824, 19.18], [5.72, 2.931, 21.07], [5.126, 3.419, 16.304], [5.785, 8.234, 20.518], [2.14, 9.206, 17.102], [8.054, 7.495, 17.368], [5.646, 4.355, 19.743], [6.643, 1.975, 11.145], [6.899, 4.418, 16.399], [0.685, 5.743, 19.275], [9.203, 9.392, 13.121], [6.51, 6.39, 16.461], [10.108, 4.001, 14.757], [1.241, 7.406, 17.261], [1.656, 4.663, 14.26], [4.448, 8.668, 14.488], [9.388, 0.341, 17.295], [9.782, 8.268, 14.648], [5.62, 8.169, 16.014], [8.948, 2.576, 16.125], [0.626, 0.731, 18.979], [7.529, 8.942, 16.001], [5.153, 8.683, 17.797]]}, "structure_after_r2SCAN": {"cell_angstrom": [10.5, 10.5, 30.0], "elements": "O O Si Si Si Si O Si O O O Si O O O O O O O O Si Si Si Si O O O O O O O Si O O O O O O Si O Si O O O Si Si Si Si O O Si Si Si O O O Si O O O O O O Si Si Si O O O O O O Hf O O O Hf O Hf O O Hf Hf O Hf O O O O Hf O Hf Hf O O O O O O O O O O O O O O O O Hf O O Hf Hf O Hf O O O O Hf Hf Hf O Hf Hf Hf Hf O O O O O O Hf O O O O Hf Hf O O Hf Po O O O Mg O Po Mg O O O O Mg Mg Po Po O O O Po Po O O O Mg Mg O O O O", "tags": "010000111110011101010010010000100010011011011011111011111011000100110000112111222221222122211122112221212111111212222112121212211211222112112121111111111111111111111111111111", "positions_angstrom": [[1.488, 1.186, 6.98], [3.685, 1.138, 10.305], [5.208, 3.607, 6.325], [2.001, 6.512, 8.546], [0.108, 1.765, 7.675], [2.524, 10.424, 6.755], [0.169, 3.375, 11.236], [7.83, 9.948, 12.461], [3.019, 2.106, 12.616], [6.702, 8.943, 13.05], [7.636, 9.986, 10.833], [10.142, 4.735, 7.975], [2.964, 9.984, 8.273], [7.53, 0.985, 12.89], [5.262, 9.51, 9.77], [2.19, 10.133, 11.99], [0.076, 7.246, 5.181], [6.359, 6.018, 12.285], [6.92, 10.474, 6.193], [4.676, 7.841, 11.833], [5.449, 0.636, 6.527], [6.545, 5.991, 6.466], [1.511, 6.493, 14.025], [3.738, 6.014, 6.19], [5.057, 3.62, 7.941], [6.538, 3.751, 9.973], [7.717, 6.801, 5.71], [5.443, 2.107, 5.848], [2.614, 6.814, 5.357], [1.752, 9.341, 5.823], [2.189, 7.159, 9.988], [5.653, 4.68, 9.004], [9.348, 0.839, 7.166], [1.266, 7.563, 7.549], [6.805, 7.58, 10.176], [9.539, 5.99, 7.154], [3.376, 6.123, 7.774], [0.391, 8.598, 11.382], [9.771, 4.687, 10.851], [9.103, 8.836, 6.296], [5.079, 8.979, 12.933], [8.548, 2.089, 10.492], [10.342, 3.314, 7.195], [0.915, 9.583, 14.036], [7.212, 4.77, 12.782], [9.23, 7.217, 6.11], [3.328, 0.71, 11.874], [5.642, 6.792, 11.043], [4.886, 5.699, 10.084], [9.242, 4.561, 9.32], [10.142, 1.904, 10.741], [4.172, 0.146, 9.152], [1.176, 7.215, 11.256], [8.588, 4.68, 11.952], [0.092, 6.033, 11.075], [10.494, 0.797, 11.826], [0.549, 9.86, 12.452], [7.96, 9.428, 8.39], [0.285, 1.622, 9.272], [4.698, 10.499, 12.41], [6.523, 4.466, 5.899], [3.907, 4.44, 5.762], [3.986, 0.092, 6.007], [6.888, 9.126, 9.666], [1.427, 7.761, 5.933], [8.323, 10.082, 6.964], [3.732, 1.086, 15.337], [2.062, 6.936, 12.577], [5.176, 6.732, 5.999], [1.083, 5.178, 8.586], [6.45, 5.825, 8.117], [5.37, 0.556, 8.146], [7.654, 2.381, 20.497], [8.338, 6.435, 18.713], [7.813, 4.663, 22.761], [0.649, 8.871, 18.868], [6.151, 10.089, 18.932], [9.548, 6.053, 20.933], [7.814, 8.444, 24.14], [0.818, 7.197, 22.558], [4.314, 4.669, 22.77], [6.064, 5.78, 23.044], [4.312, 8.447, 24.146], [2.754, 8.477, 20.145], [6.064, 0.535, 23.053], [0.814, 4.668, 22.77], [9.563, 1.898, 24.533], [0.926, 2.371, 14.857], [2.563, 1.903, 24.54], [4.313, 3.199, 24.164], [6.064, 1.9, 24.53], [0.852, 7.551, 20.484], [7.832, 7.505, 20.39], [4.273, 3.35, 18.765], [2.564, 9.595, 24.577], [2.564, 4.347, 24.583], [4.203, 5.943, 18.979], [7.684, 4.896, 14.35], [9.56, 4.343, 24.582], [0.816, 9.922, 22.76], [4.306, 1.95, 22.577], [2.224, 7.391, 15.16], [2.562, 7.153, 24.524], [5.932, 0.761, 20.852], [7.812, 1.945, 22.575], [9.507, 3.338, 20.671], [2.539, 3.359, 20.687], [6.172, 6.104, 20.87], [6.308, 1.011, 17.039], [4.431, 2.011, 17.165], [4.233, 0.746, 18.768], [4.302, 7.198, 22.56], [9.556, 10.203, 19.213], [0.816, 8.445, 24.145], [6.066, 9.591, 24.572], [2.564, 0.541, 23.058], [7.814, 9.918, 22.754], [7.951, 8.982, 18.74], [9.543, 8.615, 20.701], [4.312, 9.922, 22.76], [0.432, 2.381, 17.066], [0.813, 3.198, 24.165], [4.272, 2.036, 20.48], [9.565, 7.148, 24.512], [0.809, 2.171, 20.494], [9.564, 5.779, 23.044], [2.563, 5.785, 23.049], [4.375, 7.334, 20.447], [7.863, 0.961, 19.142], [6.067, 4.345, 24.583], [6.381, 3.381, 12.682], [2.496, 0.817, 20.869], [6.062, 7.151, 24.511], [0.815, 1.95, 22.578], [7.814, 3.196, 24.161], [2.558, 6.026, 20.947], [9.763, 0.773, 20.92], [9.562, 9.588, 24.57], [0.112, 4.562, 16.524], [9.528, 4.869, 19.313], [9.565, 0.535, 23.053], [2.465, 2.69, 16.887], [7.812, 7.192, 22.556], [2.567, 4.768, 19.322], [7.946, 0.703, 15.808], [7.668, 3.912, 18.913], [0.687, 3.573, 18.796], [10.377, 6.549, 14.133], [2.731, 9.596, 14.977], [10.073, 7.964, 16.502], [2.931, 2.814, 14.554], [2.407, 10.161, 19.0], [5.896, 3.278, 20.801], [5.366, 3.616, 16.147], [5.984, 8.583, 20.36], [2.279, 9.55, 16.914], [8.213, 7.749, 17.214], [5.814, 4.702, 19.502], [6.676, 2.036, 11.184], [7.106, 4.617, 16.375], [0.874, 6.08, 19.049], [9.242, 9.448, 13.01], [6.667, 6.571, 16.369], [10.174, 4.224, 14.598], [1.442, 7.741, 17.153], [1.738, 4.872, 14.2], [4.506, 8.789, 14.42], [9.562, 0.543, 17.056], [9.778, 8.451, 14.623], [5.759, 8.333, 15.905], [9.031, 2.771, 15.925], [0.779, 1.06, 18.748], [7.73, 9.124, 15.767], [5.313, 8.9, 17.68]]}, "run_times": ["melt and quench of 2 cells with the learned potential PET-MAD, 64 runs (174 atoms): 2,159 to 5,844 s each on 4 vCPUs (AMD EPYC, Intel Xeon).", "r²SCAN relaxation, 128 runs (174 atoms): 508 to 2,954 s each on 16 vCPUs (AMD EPYC, Intel Xeon).", "HSE06 single point, 4 runs (174 atoms): 959 to 1,443 s each on 16 vCPUs (AMD EPYC)."]}